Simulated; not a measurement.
{"formula": "Na3Pr(BO3)2", "space_group": "P2_1/c", "property": "elastic stiffness", "method": {"name": "r²SCAN, from the stresses under strains of about 1% with the atoms relaxed, at 0 K", "program": "our DFT code", "known_error": "In our tests of r²SCAN on semiconductors and insulators without moments, the bulk modulus was typically 6% from the measured one (167 crystals), and the shear modulus 4%, mostly too high (57)."}, "notes": ["The constants are the independent ones, in Voigt's notation, with x along a and y in the plane of a and b.", "The first three moduli are a polycrystal's, as Hill's means of Reuss's and Voigt's bounds, and they give the sound speeds and the Debye temperature. The hydrostatic bulk modulus is a single crystal's, in the limit of zero pressure. The minimum conductivity is Cahill's estimate of what vibrations alone would carry in the same solid fully disordered, at high temperature, and isn't the crystal's.", "An elastically stable crystal can still have unstable vibrations.", "With 4f held in the core, any softening from those electrons' order or their response to a strain is left out. In our tests on 19 such crystals of trivalent lanthanides, eight of them elements, the bulk modulus was typically 4% from the measured one.", "The remaining notes are on the crystal's structure and ground state.", "Pr is calculated as trivalent, with its 4f electrons held in the core, so their moment and levels are left out. Its PAW file is pslibrary's, regenerated with an added f projector that was set by agreement with VASP.", "Pr's filled 4f level can really lie above the anions' bands, and narrow the gap greatly.", "The gap in r²SCAN is usually too narrow, unless a real 4f level lies inside it."], "structure": {"cell": {"a": 6.667, "b": 8.786, "c": 12.099, "beta": 122.75}, "sites": [["Na", "4e", 0.0804, 0.1845, 0.1057], ["Na", "4e", 0.0799, 0.0617, 0.3889], ["Na", "4e", 0.3221, 0.7318, 0.842], ["Pr", "4e", 0.4854, 0.616, 0.6437], ["B", "4e", 0.0827, 0.1007, 0.8612], ["B", "4e", 0.3634, 0.5656, 0.1219], ["O", "4e", 0.1104, 0.6023, 0.6283], ["O", "4e", 0.1223, 0.2166, 0.798], ["O", "4e", 0.2448, 0.5206, 0.41], ["O", "4e", 0.2919, 0.083, 0.6146], ["O", "4e", 0.3082, 0.6497, 0.0133], ["O", "4e", 0.4881, 0.6348, 0.2456]], "relaxed_in": "r²SCAN", "starting_structure": "a measured one from the Crystallography Open Database"}, "values": {"bulk_modulus_GPa": 66.3, "shear_modulus_GPa": 29.2, "young_modulus_GPa": 76.3, "poisson_ratio": 0.31, "elastically_stable": true, "elastic_constants_GPa": {"C11": 168, "C12": 29.9, "C13": 39.9, "C22": 101, "C23": 54.0, "C33": 98.1, "C44": 33.7, "C55": 26.4, "C66": 19.1, "C15": -14.6, "C25": -4.4, "C35": -7.2, "C46": -6.3}, "density_g_per_cm3": 3.65, "hydrostatic_bulk_modulus_GPa": 64.3, "bulk_modulus_bounds_GPa": [64.3, 68.3], "shear_modulus_bounds_GPa": [26.3, 32.0], "universal_anisotropy_index": 1.1, "bulk_over_shear_modulus": 2.27, "young_moduli_along_x_y_z_GPa": [145, 70.7, 65.3], "linear_compressibilities_along_x_y_z_per_TPa": [3.97, 5.91, 5.67], "longitudinal_sound_speed_km_per_s": 5.37, "transverse_sound_speed_km_per_s": 2.83, "mean_sound_speed_km_per_s": 3.16, "debye_temperature_K": 406, "minimum_lattice_thermal_conductivity_W_per_m_K": 1.1}, "ground_state": {"method": "r²SCAN", "program": "our DFT code", "energy_above_hull_meV_per_atom": 0, "magnetic_order_without_4f_moments": "none"}, "run_times": {"this_property": ["Our DFT code, r²SCAN relaxation in a fixed cell for the elastic constants, 9 runs (48 atoms, 36 k-points): from 15 s (3 steps) to 1.8 min (6 steps) on 16 vCPUs, summing to 8.3 min."]}}